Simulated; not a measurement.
{"formula": "FePS", "space_group": "Pmn2_1", "property": "relaxed structure and formation energy", "method": {"name": "r²SCAN", "program": "dft", "known_error": "On magnetic metals in our tests, it missed measured formation enthalpies by 0.08 eV per atom and volumes by 2% on average. Its competing phases and elements may have used any of our builds. Put on one zero, their energies agreed within 0.13 meV per atom in nine of ten, but about one magnetic run in fifty ended in another state."}, "notes": ["A learned potential took the relaxation's first steps, and DFT finished it. No distortion of lower symmetry was looked for, except any that an order of spins or orbitals brings, so the crystal may be unstable against one.", "The hull is built from a list of measured and predicted phases of these elements, in the same method. Most of those were relaxed by a learned potential and then loosely by DFT, which in a few left the potential's cell as it was.", "In our tests the cohesive energies of 22 transition metals missed by 0.4 eV per atom on average, and a compound carries its elements' errors in proportion.", "The states at the Fermi level are averaged over about 0.1 eV.", "r²SCAN can give a metal moments that are too large, or that the real one lacks, and can choose the wrong order."], "structure": {"cell": {"a": 3.141, "b": 4.658, "c": 5.519}, "sites": [["Fe", "2a", 0, 0.2488, 0], ["P", "2a", 0, 0.4357, 0.3701], ["S", "2a", 0, 0.0713, 0.6217]], "relaxed_in": "r²SCAN", "before_relaxation": {"source": "a calculated one from the Open Quantum Materials Database", "space_group": "Pmn2_1", "cell": {"a": 3.092, "b": 4.701, "c": 5.511}, "sites": [["Fe", "2a", 0, 0.2481, 0], ["P", "2a", 0, 0.4357, 0.3687], ["S", "2a", 0, 0.0738, 0.625]]}}, "values": {"formation_energy_eV_per_atom": -0.47, "energy_above_hull_meV_per_atom": 28, "cohesive_energy_eV_per_atom": 4.14, "band_gap_eV": 0.0, "states_at_fermi_level_per_eV_per_atom": 0.15, "unenhanced_sommerfeld_coefficient_mJ_per_K2_per_mol_of_atoms": 0.35, "density_g_per_cm3": 4.89, "volume_Å3_per_atom": 13.46, "magnetic_order": "antiferromagnetic", "kind_of_order_is_decided_in_this_method": true, "net_moment_μB_per_formula_unit": 0.0, "dimensions_of_bonding": 3, "is_polar": true, "nearest_neighbours_Å": {"P–S": 2.19, "Fe–P": 2.22}, "neighbours": {"Fe": "3 P (1 at 2.22 and 2 at 2.27 Å) and 3 S (1 at 2.25 and 2 at 2.27 Å) [FeP₃S₃ octahedron]", "P": "1 S at 2.19 Å and 3 Fe (1 at 2.22 and 2 at 2.27 Å)", "S": "1 P at 2.19 Å and 3 Fe (1 at 2.25 and 2 at 2.27 Å)"}, "shortest_distances_of_other_pairs_Å": {"Fe–Fe": 3.14}, "lowest_mixture_of_other_formulas": [{"formula": "FeP2", "space_group": "Pnnm", "share_of_atoms": 0.5, "formation_energy_eV_per_atom": -0.433, "structure_is_from": "the Materials Project"}, {"formula": "FeS2", "space_group": "Pnnm", "share_of_atoms": 0.5, "formation_energy_eV_per_atom": -0.518, "structure_is_from": "the Materials Project"}], "energy_above_that_mixture_meV_per_atom": 5}, "measured": ["Measured on FePS (arsenopyrite type, P21/c): band gap 0.25 eV (ceramic, thermal gap, from resistivity above 500 K, resistivity vs temperature).", "Measured on FePS (arsenopyrite type, P21/c): band gap 0.25 eV (ceramic, thermal gap, from data above 500 K, resistivity versus temperature).", "Measured on FePS (arsenopyrite type, P21/c): density 4.84 g/cm³ (298 K, X-ray density)."], "notes_on_the_results": {"notes": ["Through its 3 S, Fe shares corners with 6 Fe (Fe–S–Fe 88 to 121°). That count leaves out P.", "The formation energy is relative to ferromagnetic bcc Fe, black P (measured enthalpies usually start from red P or else from white P, which lies higher) and orthorhombic S₈.", "The crystal lies 28 meV per atom above another structure of this formula, one from our own calculations in space group P2_1/c. That structure has a formation energy of −0.498 eV per atom and 13.2 Å³ per atom, and is listed with 12 atoms in its primitive cell. On its own mesh of k-points, that structure's gap is 1.1 eV in r²SCAN.", "The FeS₂ in the mixture lies 11 meV per atom below its usual form, which is in space group Pa-3 (COD 7700358).", "Another structure of this formula, one from the Materials Project in space group P2_1/c, lies 10 meV per atom above the crystal.", "It has no gap, as the valence and conduction bands overlap, by at least 0.33 eV."]}, "run_times": {"relaxation_and_ground_state": ["r²SCAN single point, 15 runs (6 atoms): from 7 s (120 k-points, spin-polarised) to 31 s (1,152 k-points, spin-polarised) on 4 vCPUs (AMD EPYC), summing to 4.5 min.", "r²SCAN single point, 18 runs (spin-polarised): from 7 s (12 atoms, 270 k-points, light settings) to 30 s (24 atoms, 150 k-points, light settings) on 16 vCPUs (AMD EPYC), summing to 4.0 min.", "r²SCAN relaxation, 4 runs (spin-polarised): from 11 s (6 atoms, 480 k-points, 7 steps) to 35 s (12 atoms, 256 k-points, 8 steps) on 16 vCPUs (AMD EPYC), summing to 1.7 min.", "r²SCAN single point with band energies, 4 runs (6 atoms, 1,152 k-points, spin-polarised): from 20 s (bands at 20 k-points) to 37 s (bands at 1,195 k-points) on 16 vCPUs (AMD EPYC), summing to 1.9 min.", "Together these used 2.4 vCPU-hours."]}}